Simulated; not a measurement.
{"formula": "Rb3SrMg2Cl9", "space_group": "P-3m1", "property": "band gap", "method": {"name": "HSE06, without phonons or spin–orbit coupling, but for the values that name the coupling", "program": "dft"}, "structure": {"cell": {"a": 7.266, "c": 9.073}, "sites": [["Rb", "1a", 0, 0, 0], ["Rb", "2d", "1/3", "2/3", 0.3162], ["Sr", "1b", 0, 0, 0.5], ["Mg", "2d", "1/3", "2/3", 0.8462], ["Cl", "3e", 0.5, 0, 0], ["Cl", "6i", 0.1753, 0.8247, 0.6868]], "relaxed_in": "r²SCAN+rVV10", "starting_structure": "a calculated one from the Alexandria database"}, "values": {"band_gap_eV": 6.29, "gap_type": "indirect", "valence_top_at": "A", "conduction_bottom_at": "Γ", "least_direct_gap_eV": 6.39, "least_direct_gap_at": "Γ", "band_gap_with_spin_orbit_eV": 6.26}, "ground_state": {"method": "r²SCAN+rVV10", "program": "dft", "energy_above_hull_meV_per_atom": 34, "band_gap_eV": 5.64, "magnetic_order": "none"}, "notes_on_the_results": {"notes": ["The gap with spin–orbit coupling is HSE06's, less the 0.03 eV that the coupling takes from the gap in r²SCAN on this structure."], "on_the_method": {"known_error": "In our tests on 19 halides to which it gave over 6 eV, HSE06 was 2 eV narrower than the measured gap on average."}}, "run_times": {"this_property": ["HSE06 single point with band energies (15 atoms, 18 k-points, bands at 2 k-points): 10 s on 16 vCPUs (AMD EPYC).", "r²SCAN single point, 2 runs (15 atoms): 11 s (36 k-points) and 17 s (100 k-points) on 4 vCPUs (Intel Xeon).", "r²SCAN single point with band energies, 2 runs (15 atoms, 36 k-points): 12 s (bands at 6 k-points) and 18 s (bands at 24 k-points) on 4 vCPUs (Intel Xeon).", "r²SCAN+SOC single point with band energies (15 atoms, 36 k-points, with a search for the band edges over many further k-points): 16 s on 16 vCPUs (Intel Xeon).", "Together these used 11 vCPU-minutes.", "Of these, the runs added for a study of the band edges with spin–orbit coupling (methods run: r²SCAN, r²SCAN+SOC) used 8.1 vCPU-minutes.", "A calculation may also rest on runs that weren't added for it."]}}